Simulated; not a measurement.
{"subject": "A step of wet etching: the Si–O bond of Si(OH)₃–OSi(OSiH₃)₃, attacked in water by OH⁻, with 3 further water molecules", "context": "The cluster is a free molecule that stands for one site of SiO₂, with no lattice to hold it. The etchant is met in TMAH, KOH and ammonia baths. Clusters and etchants are crossed systematically, so this needn't be a workable etch, and one step's rate isn't a film's etch rate.", "cluster_smiles": "O[Si:1](O)(O)[O:2][Si](O[SiH3])(O[SiH3])O[SiH3]", "etchant_smiles": "[OH-:3]", "numbered_atoms": "1 is the centre, 2 leaves it, and 3 or an atom like it attacks. Protons on N, O, S and halogens are free to move, so the names are of the starting forms.", "total_charge": -1, "method": {"search": "A learned potential (OrbMol-v2), with a correction for the solvent that we fitted to DFT, searched at random for the complexes, intermediates and saddles, with protons passing directly or by way of the other molecules. It kept only paths on which the named etchant breaks the named bond, though a water may bind the centre too, and which leave the cluster's other bonds whole. So an attack by another of the molecules, on another bond or on a capping group may be faster. Most of that search ran on a quicker network that we taught to copy the potential, which then refined the lowest. All structures are closed shells, so no path by way of radicals, or of the solid's own electrons and holes, was searched.", "structures_and_vibrations": "B3LYP-D4 in PySCF, in a C-PCM continuum of water with SMD's radii (but at least 2 Å for metals), then converged the lowest candidates, followed each saddle downhill to both its ends by relaxations in short steps, and gave the vibrations, by differences of its forces. Its basis is def2-SVP on H to F, and def2-TZVP on heavier atoms without the main groups' f functions, with diffuse functions on N, chalcogens and halogens. Every structure, vibration and energy here is from DFT or beyond. ", "energies": "Final energies are single points by PySCF, in the def2-TZVPD basis with density fitting, in SMD's continuum of water at 25 °C, with SMD18's radii for Br and I and at least 2 Å for each metal. Elements past Kr have def2's scalar-relativistic core potentials, and there is no other relativity, no spin–orbit coupling and no counterpoise correction. The second continuum is C-PCM, with 1.2 times the van der Waals radii (1.32 Å for H, and at least 2.4 Å for metals) and no surface tensions. The values in a vacuum are on the same structures. There most ions with two or more negative charges don't bind their last electrons, which only the basis holds in. CCSD(T) is a composite estimate of its basis limit in a vacuum, with ωB97M-V's solvation energy added: Hartree–Fock in quadruple zeta, MP2's correlation extrapolated from triple and quadruple zeta (both by PySCF), and Psi4's DLPNO-CCSD(T) less its local MP2 in triple zeta, with its normal cut-offs, but for a tight one on pairs and looser ones on triples. The bases are jun-cc-pV(n+d)Z for H, B to F and Al to Cl, cc-pwCVnZ for the d block, and aug-cc-pwCVnZ less its highest diffuse shell for the heavier p block, with core potentials from Cu on. The d block's outer cores and the heavier p block's d shells are correlated, and other cores are frozen. On 14 small reactions of ours, the local approximation was 0.014 eV (0.6% of their mean size) from canonical CCSD(T) on average, and at most 0.04 eV (3%), and bound every complex a little too weakly.", "charges_and_bond_orders": "Charges, Wiberg's bond orders (both in intrinsic atomic orbitals) and frontier levels are ωB97M-V's in SMD. Atoms are numbered by their lines in that point's own structure, and angles are in degrees.", "free_energies": "A free energy adds to each method's energy the zero-point and thermal terms of a rigid rotor and harmonic oscillator, with Grimme's free-rotor entropy for soft modes, at 1 mol/L. Each state is the lowest arrangement that was found for it, with no symmetry number or entropy of conformers, so values are for one bond. Changes of conformer and of hydrogen bonds, the moves of protons away from an intermediate's centre or within the reactants' and products' complexes, and a metal's uptake of water are all taken to be fast.", "barriers_and_rates": "The barrier is the largest rise in free energy along the path, from the separate reactants, their complex, or any intermediate that is reached before that rise's top. B3LYP-D4, with estimated thermal terms, judges which minima off the path are so reached. But where such a minimum seemed deep enough to raise the barrier, and its way in lay within about 30 kJ/mol of that top, ωB97M-V at 25 °C settles it for all methods. Every method's barrier is along the path that is lowest by ωB97M-V, which needn't be its own lowest. Rates are Eyring's, with no tunnelling or recrossing. The continuum is that of pure water at 25 °C at every temperature, which is a rough stand-in for a hot or concentrated bath, and its own entropy is counted in the energy. Bringing molecules together costs a gas's entropy here, so a barrier from the separate reactants probably grows too fast with temperature, by roughly 15 kJ/mol in 100 K, and these rates give no reliable activation energy."}, "known_errors": "These calculations missed their check against measurements, in every method. On 31 measured rates of molecules in water, ωB97M-V's barriers are 13 kJ/mol (17%) off on average, which is over a hundredfold in rate. It orders 49 of 53 clearly different pairs of molecules' rates rightly, but its differences are about as far off as the measured ones are large. Against 19 etch rates of Si, Ge and their compounds, each taken as one site's barrier, it's 27 kJ/mol (30%) off, and orders only 16 of 21 clear pairs rightly, so it doesn't predict selectivities. Its 22 activation energies are 30 kJ/mol (51%) too low on average. No molecule tested an oxidation, fluoride's attack on Si, or any bond of Si or Ge but Si–O, and nothing tested HfO₂, ZrO₂, a low-k film or any III–V compound but AlN. For Si–O bonds, ωB97M-V's barriers are 13 kJ/mol (19%) too high on average for four methylsiloxanes with H₃O⁺ and OH⁻, but 30 (30%) too low against six etch rates of silica. Water's own path also runs in such a bath, so a barrier above water's doesn't mean that this etchant slows the step. In our own tests, three new searches in place of the one, with an earlier and less thorough way of following them up, moved 102 barriers by 4 kJ/mol (6%) on average, 13 of them by over 10, and by at most 26. Converging and vibrating the structures again in a triple-zeta basis on every atom moved 21 smaller cases' barriers by 1.2 kJ/mol (1.4%) on average, and by at most 4. The forces leave out the grid's response. Adding it, on a finer grid, moved 34 structures' free energies by 0.3 kJ/mol on average (0.4% of a typical barrier), and by at most 3.", "separate_reactants": {"about": "The zero of every level is the cluster alone at 1 mol/L, and the etchant together with its waters at 1 mol/L, each in the continuum.", "cluster": {"centre": "Si2", "centre's_charge": 1.96, "centre's_neighbours": [{"atoms": "Si2–O5", "group": "O(Si), which leaves", "length_ang": 1.629, "bond_order": 0.7, "charge": -1.02, "hydrogen_bonds_accepted": 0}, {"atoms": "Si2–O1", "group": "OH", "length_ang": 1.63, "bond_order": 0.77, "charge": -0.9, "hydrogen_bonds_accepted": 0, "angle_from_the_leaving_atom": 112}, {"atoms": "Si2–O3", "group": "OH", "length_ang": 1.629, "bond_order": 0.77, "charge": -0.9, "hydrogen_bonds_accepted": 0, "angle_from_the_leaving_atom": 112}, {"atoms": "Si2–O4", "group": "OH", "length_ang": 1.637, "bond_order": 0.74, "charge": -0.9, "hydrogen_bonds_accepted": 0, "angle_from_the_leaving_atom": 103}], "highest_filled_eV": -11.056, "lowest_empty_eV": 0.584}, "etchant_with_its_waters": {"molecules": "OH⁻ + 3 H₂O", "highest_filled_eV": -9.85}}, "mechanism": "associative: the centre takes a new group, and the bond breaks afterwards", "lowest_path_found": [{"point": "the reactants' complex", "molecules": "Si₅H₁₁O₇⁻ + 4 H₂O", "free_energy_at_25_C_kJ_per_mol": {"ωB97M-V": -16.9, "PBE0-D3(BJ)": -19.7, "r²SCAN-D4": -22.8, "LC-ωPBE-D3(BJ)": -11.1, "ωB97M-V in C-PCM": -15.7}, "energy_without_thermal_terms_by_ωB97M-V_kJ_per_mol": -100.8, "centre": "Si2", "centre's_charge": 1.88, "centre's_neighbours": [{"atoms": "Si2–O5", "group": "O(Si), which leaves", "length_ang": 1.666, "bond_order": 0.63, "charge": -1.02, "hydrogen_bonds_accepted": 0}, {"atoms": "Si2–O1", "group": "OH", "length_ang": 1.657, "bond_order": 0.71, "charge": -0.93, "hydrogen_bonds_accepted": 0, "angle_from_the_leaving_atom": 106}, {"atoms": "Si2–O3", "group": "O", "length_ang": 1.581, "bond_order": 0.98, "charge": -1.09, "hydrogen_bonds_accepted": 2, "angle_from_the_leaving_atom": 111}, {"atoms": "Si2–O4", "group": "OH", "length_ang": 1.651, "bond_order": 0.72, "charge": -0.95, "hydrogen_bonds_accepted": 0, "angle_from_the_leaving_atom": 107}], "imaginary_modes_counted_as_real_per_cm": ["33i"]}, {"point": "saddle 1", "what": "Between the two ends of its descents, Si2–O16 forms and H35 moves from O16 to O15.", "unstable_mode_per_cm": "343i", "that_mode_mostly_changes": ["O15–H35", "O16–H35"], "free_energy_at_25_C_kJ_per_mol": {"ωB97M-V": 35.3, "PBE0-D3(BJ)": 40.1, "r²SCAN-D4": 29.0, "LC-ωPBE-D3(BJ)": 43.4, "ωB97M-V in C-PCM": 24.4}, "energy_without_thermal_terms_by_ωB97M-V_kJ_per_mol": -46.3, "centre": "Si2", "centre's_charge": 1.87, "centre's_neighbours": [{"atoms": "Si2–O5", "group": "O(Si), which leaves", "length_ang": 1.71, "bond_order": 0.58, "charge": -1.03, "hydrogen_bonds_accepted": 0}, {"atoms": "Si2–O1", "group": "OH", "length_ang": 1.666, "bond_order": 0.71, "charge": -0.92, "hydrogen_bonds_accepted": 0, "angle_from_the_leaving_atom": 94}, {"atoms": "Si2–O3", "group": "OH", "length_ang": 1.654, "bond_order": 0.71, "charge": -0.9, "hydrogen_bonds_accepted": 0, "angle_from_the_leaving_atom": 94}, {"atoms": "Si2–O4", "group": "OH", "length_ang": 1.653, "bond_order": 0.74, "charge": -0.94, "hydrogen_bonds_accepted": 0, "angle_from_the_leaving_atom": 96}, {"atoms": "Si2–O16", "group": "OH₂", "length_ang": 2.133, "bond_order": 0.3, "charge": -0.8, "hydrogen_bonds_accepted": 0, "angle_from_the_leaving_atom": 177}], "other_changing_bonds": [{"atoms": "O15–H35", "length_ang": 1.317, "bond_order": 0.34}, {"atoms": "O16–H35", "length_ang": 1.122, "bond_order": 0.52}]}, {"point": "intermediate 1", "what": "an adduct", "molecules": "Si₅H₁₃O₈⁻ + 3 H₂O", "free_energy_at_25_C_kJ_per_mol": {"ωB97M-V": 0.5, "PBE0-D3(BJ)": 10.7, "r²SCAN-D4": 3.0, "LC-ωPBE-D3(BJ)": 9.5, "ωB97M-V in C-PCM": -3.1}, "energy_without_thermal_terms_by_ωB97M-V_kJ_per_mol": -96.7, "centre": "Si2", "centre's_charge": 1.86, "centre's_neighbours": [{"atoms": "Si2–O5", "group": "O(Si), which leaves", "length_ang": 1.768, "bond_order": 0.52, "charge": -1.02, "hydrogen_bonds_accepted": 0}, {"atoms": "Si2–O1", "group": "OH", "length_ang": 1.686, "bond_order": 0.7, "charge": -0.92, "hydrogen_bonds_accepted": 0, "angle_from_the_leaving_atom": 91}, {"atoms": "Si2–O3", "group": "OH", "length_ang": 1.775, "bond_order": 0.56, "charge": -0.92, "hydrogen_bonds_accepted": 1, "angle_from_the_leaving_atom": 177}, {"atoms": "Si2–O4", "group": "OH", "length_ang": 1.705, "bond_order": 0.64, "charge": -0.87, "hydrogen_bonds_accepted": 1, "angle_from_the_leaving_atom": 89}, {"atoms": "Si2–O16", "group": "OH", "length_ang": 1.697, "bond_order": 0.66, "charge": -0.88, "hydrogen_bonds_accepted": 1, "angle_from_the_leaving_atom": 88}]}, {"point": "saddle 2", "what": "Between the two ends of its descents, Si2–O5 breaks.", "unstable_mode_per_cm": "167i", "that_mode_mostly_changes": ["Si2–O5"], "free_energy_at_25_C_kJ_per_mol": {"ωB97M-V": 17.6, "PBE0-D3(BJ)": 24.1, "r²SCAN-D4": 18.4, "LC-ωPBE-D3(BJ)": 28.3, "ωB97M-V in C-PCM": 15.4}, "energy_without_thermal_terms_by_ωB97M-V_kJ_per_mol": -68.7, "centre": "Si2", "centre's_charge": 1.89, "centre's_neighbours": [{"atoms": "Si2–O5", "group": "O(Si), which leaves", "length_ang": 2.254, "bond_order": 0.24, "charge": -1.04, "hydrogen_bonds_accepted": 1}, {"atoms": "Si2–O1", "group": "OH", "length_ang": 1.665, "bond_order": 0.69, "charge": -0.89, "hydrogen_bonds_accepted": 1, "angle_from_the_leaving_atom": 79}, {"atoms": "Si2–O3", "group": "OH", "length_ang": 1.647, "bond_order": 0.75, "charge": -0.92, "hydrogen_bonds_accepted": 0, "angle_from_the_leaving_atom": 87}, {"atoms": "Si2–O4", "group": "OH", "length_ang": 1.679, "bond_order": 0.67, "charge": -0.94, "hydrogen_bonds_accepted": 0, "angle_from_the_leaving_atom": 172}, {"atoms": "Si2–O13", "group": "OH", "length_ang": 1.668, "bond_order": 0.69, "charge": -0.89, "hydrogen_bonds_accepted": 1, "angle_from_the_leaving_atom": 81}]}, {"point": "the products' complex", "molecules": "Si₄H₉O₄⁻ + SiH₄O₄ + 3 H₂O", "free_energy_at_25_C_kJ_per_mol": {"ωB97M-V": -14.4, "PBE0-D3(BJ)": -18.8, "r²SCAN-D4": -23.3, "LC-ωPBE-D3(BJ)": -7.8, "ωB97M-V in C-PCM": -19.9}, "energy_without_thermal_terms_by_ωB97M-V_kJ_per_mol": -94.3, "centre": "Si2", "centre's_charge": 1.93, "centre's_neighbours": [{"atoms": "Si2–O5", "group": "O(Si), which leaves", "length_ang": 3.611, "bond_order": 0, "charge": -1.06, "hydrogen_bonds_accepted": 2}, {"atoms": "Si2–O1", "group": "OH", "length_ang": 1.644, "bond_order": 0.73, "charge": -0.93, "hydrogen_bonds_accepted": 0}, {"atoms": "Si2–O3", "group": "OH", "length_ang": 1.642, "bond_order": 0.74, "charge": -0.95, "hydrogen_bonds_accepted": 0}, {"atoms": "Si2–O4", "group": "OH", "length_ang": 1.627, "bond_order": 0.78, "charge": -0.97, "hydrogen_bonds_accepted": 0}, {"atoms": "Si2–O13", "group": "OH", "length_ang": 1.634, "bond_order": 0.75, "charge": -0.94, "hydrogen_bonds_accepted": 0}], "imaginary_modes_counted_as_real_per_cm": ["15i"]}], "barrier": {"at_25_C_kJ_per_mol": {"ωB97M-V": 52.2, "PBE0-D3(BJ)": 59.8, "r²SCAN-D4": 51.9, "LC-ωPBE-D3(BJ)": 54.5, "ωB97M-V in C-PCM": 40.1}, "range_over_the_methods_kJ_per_mol": 19.7, "that_range_as_percent_of_ωB97M-V's_barrier": 38, "by_ωB97M-V_it_runs": "from the reactants' complex to saddle 1", "its_parts_by_ωB97M-V_kJ_per_mol": {"energy_in_a_vacuum": 34.6, "the_continuum": 19.8, "zero_point_energy": -8.9, "thermal_enthalpy": -3.8, "minus_T_times_entropy": 10.4}, "the_same_rise_by_the_structures'_B3LYP-D4_kJ_per_mol": 74.3}, "rates": [{"celsius": 25, "barrier_by_ωB97M-V_kJ_per_mol": 52.2, "log10_of_the_rate_per_second_with_1_mol_per_L_of_etchant": {"ωB97M-V": 3.7, "PBE0-D3(BJ)": 2.3, "r²SCAN-D4": 3.7, "LC-ωPBE-D3(BJ)": 3.2, "ωB97M-V in C-PCM": 5.8}, "log10_of_the_dilute_rate_constant_from_the_separate_reactants_by_ωB97M-V_L_per_mol_s": 6.6}, {"celsius": 80, "barrier_by_ωB97M-V_kJ_per_mol": 53.8, "log10_of_the_rate_per_second_with_1_mol_per_L_of_etchant": {"ωB97M-V": 4.9, "PBE0-D3(BJ)": 3.8, "r²SCAN-D4": 5.0, "LC-ωPBE-D3(BJ)": 4.5, "ωB97M-V in C-PCM": 6.7}}], "net_reaction": {"about": "That bond's reaction with the neutral reagent, between separate molecules in the continuum with no explicit water, each at 1 mol/L but for water, which is pure. Against eight measured equilibria, ωB97M-V's net reactions are 28 kJ/mol (109%) too favourable for the four in which HF replaces a borate's OH, and 6 (47%) off on average for the rest.", "smiles": "O + O[Si](O)(O)O[Si](O[SiH3])(O[SiH3])O[SiH3] >> O[Si](O)(O)O + O[Si](O[SiH3])(O[SiH3])O[SiH3]", "free_energy_at_25_C_kJ_per_mol": {"ωB97M-V": 4.6, "PBE0-D3(BJ)": 4.4, "r²SCAN-D4": 3.6, "LC-ωPBE-D3(BJ)": 7.8, "CCSD(T)": 3.6, "ωB97M-V in C-PCM": 3.4}, "energy_without_thermal_terms_by_ωB97M-V_kJ_per_mol": 29.7}, "other_saddles_or_held_points": {"about": "These are the structures' own B3LYP-D4 energies, with no thermal terms, above the reactants' complex. None is on the paths above.", "list": [{"between": ["the reactants' complex", "an adduct"], "is_a_saddle": true, "energy_kJ_per_mol": 83.0, "changing_bonds_ang": ["Si–O 2.37", "O–H 1.04", "O–H 1.47"]}, {"between": ["intermediate 1", "an adduct"], "is_a_saddle": true, "energy_kJ_per_mol": 96.8, "changing_bonds_ang": ["O–H 1.35", "O–H 1.11", "O–H 1.49", "O–H 1.04"]}]}, "starts_in_the_search": 8724, "series": ["Si(OH)₃ bound to another Si through O, in which what changes is the group that leaves", "Si(OH)₃–OSi(OSiH₃)₃ with each etchant"], "structures_ang": {"the separate cluster": ["O 2.499 -1.456 -1.945", "Si 1.397 -1.575 -0.750", "O 0.870 -3.108 -0.908", "O 1.993 -1.233 0.736", "O 0.191 -0.495 -0.931", "Si -0.558 0.722 -0.145", "O -1.749 1.291 -1.069", "Si -3.353 1.244 -1.456", "O 0.498 1.913 0.140", "Si 2.086 2.360 0.155", "O -1.168 0.174 1.251", "Si -1.183 -1.044 2.364", "H 2.962 -0.613 -2.066", "H 0.193 -3.432 -0.294", "H 2.724 -1.757 1.095", "H -3.588 0.164 -2.443", "H -4.153 0.990 -0.234", "H -3.715 2.553 -2.042", "H 2.843 1.537 -0.818", "H 2.160 3.789 -0.225", "H 2.641 2.169 1.515", "H -0.151 -0.790 3.395", "H -0.915 -2.336 1.688", "H -2.525 -1.067 2.987"], "the reactants' complex": ["O 3.159 -0.474 1.321", "Si 1.593 0.057 1.212", "O 1.439 1.495 1.851", "O 0.659 -1.120 1.895", "O 1.228 0.080 -0.413", "Si 0.312 -0.567 -1.566", "O 1.016 -1.877 -2.208", "Si 2.215 -3.003 -2.097", "O -1.141 -1.012 -0.958", "Si -1.920 -2.411 -0.520", "O 0.063 0.511 -2.743", "Si -0.499 1.987 -3.211", "O -2.333 1.259 0.423", "O -0.306 3.071 0.696", "O -1.712 -0.084 2.794", "O -0.021 1.735 4.025", "H 3.368 -1.327 0.911", "H 0.574 1.674 3.212", "H -0.237 -0.829 2.204", "H 1.599 -4.349 -2.124", "H 3.132 -2.845 -3.249", "H 2.962 -2.816 -0.829", "H -2.874 -2.068 0.555", "H -2.647 -2.951 -1.692", "H -0.934 -3.408 -0.044", "H -0.195 2.150 -4.650", "H 0.176 3.051 -2.428", "H -1.962 2.060 -2.988", "H -1.998 0.548 -0.152", "H 0.073 3.397 -0.133", "H 0.408 2.484 1.106", "H -2.014 0.400 1.988", "H -1.238 0.600 3.323", "H -0.340 2.649 4.038", "H -1.604 1.930 0.452"], "saddle 1": ["O 1.179 -1.221 -2.349", "Si 0.360 -0.907 -0.933", "O -0.182 0.621 -0.608", "O -0.247 -2.177 -0.067", "O 1.790 -0.726 -0.012", "Si 2.131 0.378 1.109", "O 2.426 1.848 0.471", "Si 1.959 2.877 -0.726", "O 0.970 0.513 2.244", "Si -0.591 0.988 2.468", "O 3.490 -0.081 1.885", "Si 4.617 -1.281 1.820", "O -2.703 1.464 -1.172", "O -4.257 -0.359 0.107", "O -2.848 -2.397 -0.716", "O -1.361 -1.147 -2.169", "H 0.577 -1.410 -3.082", "H -1.096 0.910 -0.837", "H -1.196 -2.421 -0.223", "H 1.949 2.203 -2.044", "H 2.969 3.964 -0.755", "H 0.635 3.475 -0.441", "H -0.862 2.280 1.798", "H -1.538 -0.044 1.996", "H -0.768 1.162 3.931", "H 5.616 -1.013 2.879", "H 3.980 -2.599 2.057", "H 5.283 -1.290 0.495", "H -3.321 0.853 -0.688", "H -5.152 -0.405 -0.261", "H -2.852 2.340 -0.785", "H -3.255 -3.165 -1.142", "H -3.793 -1.202 -0.209", "H -1.774 -0.316 -2.450", "H -2.133 -1.719 -1.591"], "intermediate 1": ["O -1.256 -2.439 1.777", "Si -0.083 -1.232 1.673", "O -0.112 -1.040 3.437", "O -0.583 0.376 1.409", "O 0.043 -1.450 -0.077", "Si -0.263 -0.585 -1.375", "O 0.843 0.619 -1.562", "Si 0.846 2.185 -2.094", "O -1.745 0.099 -1.417", "Si -2.971 0.717 -0.508", "O -0.158 -1.542 -2.694", "Si -0.921 -1.844 -4.120", "O 3.136 -0.030 0.110", "O 1.698 2.050 1.441", "O 1.490 1.109 4.157", "O 1.577 -1.567 1.774", "H -1.509 -2.776 0.906", "H -0.996 -1.069 3.828", "H -0.900 0.809 2.215", "H 0.439 2.229 -3.520", "H 2.225 2.699 -1.949", "H -0.094 3.003 -1.294", "H -4.113 0.912 -1.437", "H -2.608 2.029 0.072", "H -3.382 -0.227 0.555", "H -0.117 -2.843 -4.860", "H -2.281 -2.382 -3.871", "H -1.030 -0.599 -4.920", "H 2.642 -0.644 0.706", "H 2.371 1.467 1.029", "H 0.867 1.548 1.297", "H 0.891 0.346 3.970", "H 1.647 1.500 3.272", "H 2.506 0.132 -0.617", "H 1.902 -1.563 2.686"], "saddle 2": ["O -2.310 1.485 -0.126", "Si -0.912 2.020 0.604", "O -0.604 1.561 2.156", "O -1.491 3.574 0.866", "O -0.293 -0.057 -0.016", "Si 0.365 -1.309 0.680", "O 0.551 -0.999 2.294", "Si 1.241 -1.653 3.646", "O -0.520 -2.684 0.557", "Si -0.359 -4.286 0.208", "O 1.851 -1.693 0.092", "Si 3.077 -1.115 -0.841", "O 0.409 2.403 -0.338", "O -0.423 2.832 -3.039", "O -3.142 2.865 -2.365", "O -0.297 -0.051 -2.751", "H -2.204 0.556 -0.389", "H -0.199 0.684 2.299", "H -0.868 4.185 1.282", "H 0.842 -0.815 4.798", "H 2.717 -1.656 3.509", "H 0.761 -3.043 3.835", "H -1.671 -4.932 0.440", "H 0.664 -4.904 1.087", "H 0.043 -4.467 -1.208", "H 4.359 -1.351 -0.136", "H 2.898 0.340 -1.075", "H 3.091 -1.827 -2.141", "H 0.919 1.609 -0.564", "H -1.393 2.928 -2.901", "H -0.063 2.843 -2.128", "H -2.928 2.398 -1.523", "H -3.477 3.732 -2.092", "H -0.334 0.905 -2.960", "H -0.303 -0.077 -1.761"], "the products' complex": ["O 1.311 4.602 -0.828", "Si 1.302 3.018 -0.389", "O 2.770 2.675 0.264", "O 1.006 2.125 -1.717", "O 0.407 -0.343 -1.359", "Si -1.006 -0.691 -0.747", "O -1.767 -1.928 -1.527", "Si -1.452 -3.088 -2.651", "O -2.038 0.576 -0.756", "Si -3.059 1.521 0.113", "O -0.911 -1.199 0.835", "Si -1.316 -2.580 1.651", "O 0.127 2.911 0.742", "O 2.534 -1.510 -0.396", "O 2.961 0.284 1.538", "O 0.373 0.782 2.372", "H 1.683 4.834 -1.691", "H 2.895 1.804 0.718", "H 0.768 1.139 -1.588", "H -0.202 -3.814 -2.314", "H -1.313 -2.480 -3.997", "H -2.590 -4.037 -2.653", "H -4.447 1.016 -0.044", "H -2.990 2.905 -0.407", "H -2.704 1.501 1.552", "H -0.672 -3.757 1.019", "H -2.786 -2.767 1.653", "H -0.827 -2.424 3.040", "H 0.172 2.144 1.374", "H 1.695 -1.098 -0.781", "H 2.264 -2.382 -0.072", "H 3.742 0.072 2.070", "H 2.868 -0.448 0.863", "H 1.319 0.561 2.212", "H -0.117 0.076 1.903"]}, "run_times": ["search by a learned potential (OrbMol-v2) plus a model of solvation (35 atoms): 919 s on 32 vCPUs (AMD EPYC).", "convergence of saddles, with the descents to their ends, by B3LYP-D4 in C-PCM water, in PySCF, 4 runs (35 atoms): 1,425 to 2,447 s each on 16 vCPUs (AMD EPYC, Intel Xeon).", "relaxation of the lowest candidates by B3LYP-D4 in C-PCM water, in PySCF, 4 runs (24 to 35 atoms): 540 to 1,556 s each on 16 vCPUs (AMD EPYC, Intel Xeon).", "vibrations by B3LYP-D4 in C-PCM water, in PySCF, 11 runs (24 to 35 atoms): 475 to 1,166 s each on 32 vCPUs (AMD EPYC).", "def2-TZVPD single points in PySCF, in four functionals in SMD water, and in ωB97M-V also in C-PCM and a vacuum, 8 runs (35 atoms): 1,037 to 2,088 s each on 8 vCPUs (AMD EPYC, Intel Xeon).", "search by a learned potential (OrbMol-v2) plus a model of solvation, 3 runs (11 to 24 atoms): 213 to 505 s each on 16 vCPUs (AMD EPYC).", "relaxation of the lowest candidates by B3LYP-D4 in C-PCM water, in PySCF, 3 runs (3 to 11 atoms): 17 to 108 s each on 4 vCPUs (AMD EPYC).", "vibrations by B3LYP-D4 in C-PCM water, in PySCF, 3 runs (3 to 11 atoms): 7 to 101 s each on 4 vCPUs (AMD EPYC).", "search by a learned potential (OrbMol-v2) plus a model of solvation, 2 runs (3 to 9 atoms): 10 to 208 s each on 4 vCPUs (AMD EPYC).", "relaxation of the lowest candidates by B3LYP-D4 in C-PCM water, in PySCF (18 atoms): 395 s on 8 vCPUs (AMD EPYC).", "vibrations by B3LYP-D4 in C-PCM water, in PySCF (18 atoms): 315 s on 16 vCPUs (AMD EPYC).", "def2-TZVPD single points in PySCF, in four functionals in SMD water, and in ωB97M-V also in C-PCM and a vacuum, 5 runs (3 to 24 atoms): 18 to 1,009 s each on 4 vCPUs (AMD EPYC, Intel Xeon)."]}